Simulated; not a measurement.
{"formula": "BiMgO2F", "space_group": "P2_1/m", "property": "orbital make-up of the electronic states", "method": {"name": "r²SCAN, with Löwdin's projections of the states", "program": "our DFT code", "known_error": "In our tests on 61 crystals, our DFT code and VASP agreed within 0.05 eV on a centre and 1 point on a share nine times in ten, but another choice of orbitals often changes a share by 10 to 60% of itself, and typically moves a centre by 0.1 eV, or by 0.3 for an early metal's d and 0.7 for a metal's p."}, "notes": ["Our DFT code projects the states on free atoms' orbitals, made orthogonal by Löwdin's method, and our own script averages over energy, so counts and shares are approximate.", "A shell's centre is the mean energy of the middle 80% of its filled states, over all its element's atoms, and its marks are the means around their 10% and 90% points. Its count includes its share of the bonds, so a formally empty shell has one too.", "What a shell has below the lowest energy that is counted, as in the 2s bands of N, O and F, is left out, so its count can be short.", "Energies are from the valence-band top, and states are counted down to −12 eV, or −17 for Bi 6s. A shell may have gaps between its marks, so its centre is a mean and needn't be a level. Weight in a distant band can pull a mark far out, and the centre too.", "The shares of the highest filled and the lowest empty state are means over any states that are degenerate with them. Those within 0.3 eV can differ, since a flatter band nearby can outweigh that state.", "The rest of the states lies in shells that aren't named, such as most elements' outer s, or in no orbital, as between the atoms. Most metals' empty p shells aren't projected on, so their neighbours' counts and shares take in part of that weight.", "These states are calculated without spin–orbit coupling, which would split Bi 6p.", "The remaining notes are on the crystal's structure and ground state.", "With spin–orbit coupling a gap in r²SCAN is usually too narrow, so it needn't be nearer the real one than the gap without."], "values": {"filled_shells": {"Bi 6s": {"electrons_per_atom": 1.7, "centre_eV": -7.71, "lower_mark_eV": -9.3, "upper_mark_eV": -0.8}, "Bi 6p": {"electrons_per_atom": 1.4, "centre_eV": -2.91, "lower_mark_eV": -4.4, "upper_mark_eV": -0.5}, "O 2p": {"electrons_per_atom": 5.2, "centre_eV": -1.88, "lower_mark_eV": -4.6, "upper_mark_eV": -0.4}, "F 2p": {"electrons_per_atom": 5.8, "centre_eV": -2.94, "lower_mark_eV": -4.1, "upper_mark_eV": -1.7}}, "shares_within_0.3_eV_of_the_valence_band_top_percent": {"O 2p": 73, "Bi 6s": 10, "Bi 6p": 9, "F 2p": 5, "the rest": 3}, "shares_within_0.3_eV_of_the_conduction_band_bottom_percent": {"Bi 6p": 54, "O 2p": 22, "Bi 6s": 7, "F 2p": 2, "the rest": 16}, "shares_of_the_highest_filled_state_percent": {"O 2p": 59, "Bi 6s": 16, "Bi 6p": 15, "F 2p": 6, "the rest": 3}, "shares_of_the_lowest_empty_state_percent": {"Bi 6p": 56, "O 2p": 17, "Bi 6s": 5, "F 2p": 2, "the rest": 20}}, "structure": {"cell": {"a": 5.001, "b": 3.94, "c": 7.48, "beta": 93.23}, "sites": [["Bi", "2e", 0.2401, 0.25, 0.1428], ["Mg", "2e", 0.1239, 0.25, 0.6303], ["O", "2e", 0.9758, 0.25, 0.8849], ["O", "2e", 1.0067, 0.25, 0.3667], ["F", "2e", 0.4993, 0.25, 0.6826]], "relaxed_in": "r²SCAN", "starting_structure": "a calculated one from the Open Quantum Materials Database"}, "ground_state": {"method": "r²SCAN", "program": "our DFT code", "energy_above_hull_meV_per_atom": 37, "magnetic_order": "none"}, "notes_on_the_results": {"notes": ["The remaining notes are on the crystal's structure and ground state.", "Without spin–orbit coupling, a wide gap in r²SCAN of an oxide of Bi is typically within about 10% of the measured edge of absorption."]}, "run_times": {"this_property": ["Our DFT code, r²SCAN single point with density of states (10 atoms, 140 k-points, 1,232-point k-mesh for the density of states): 18 s on 16 vCPUs (AMD EPYC)."]}}